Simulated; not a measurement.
{"formula": "VNi5Pt2", "space_group": "Pbam", "property": "Bader charges", "method": {"name": "r²SCAN, with Bader's analysis of the density", "program": "our DFT code", "known_error": "In our tests on over 100 crystals, our DFT code's and VASP's mean charges of an element differed by 0.01 e in the median, and by about 0.3 e at most, in perchlorates, where our DFT code's match a calculation with all the electrons."}, "notes": ["Sites are numbered by element in the order of the structure's list, and are given only where an element's atoms differ by 0.05 e or more.", "A Bader charge is not an oxidation state: in a salt it's usually smaller, and in an alloy it also counts how the atoms share the space.", "Our own script averages the atoms' charges, and gives any maximum of the density on a bond between two like atoms of a non-metal or metalloid to those atoms.", "Electrons between the atoms, as in an electride, count as an atom's unless the density has a maximum there.", "The values leave out spin–orbit coupling.", "The remaining notes are on the crystal's structure and ground state.", "r²SCAN can give a metal moments that are too large, or that the real one lacks, and can choose the wrong order."], "structure": {"cell": {"a": 5.144, "b": 10.3, "c": 3.634}, "sites": [["V", "2a", 0, 0, 0], ["Ni", "2c", 0, 0.5, 0], ["Ni", "4g", 0.0027, 0.2453, 0], ["Ni", "4h", 0.2477, 0.6256, 0.5], ["Pt", "4h", 0.2498, 0.3758, 0.5]], "relaxed_in": "r²SCAN", "starting_structure": "a calculated one from the Alexandria database"}, "values": {"mean_charges_e": {"V": 1.29, "Ni": 0.09, "Pt": -0.86}, "charges_of_unlike_sites_e": {"Ni1": 0.06, "Ni2": 0.13, "Ni3": 0.06}, "mean_basin_volumes_Å3": {"V": 8.9, "Ni": 10.6, "Pt": 17.1}}, "ground_state": {"method": "r²SCAN", "program": "our DFT code", "energy_above_hull_meV_per_atom": 27, "magnetic_order": "ferrimagnetic"}, "run_times": {"this_property": ["Our DFT code, r²SCAN single point with Bader charges (16 atoms, 448 k-points, spin-polarised): 2.0 min on 16 vCPUs (Intel Xeon)."]}}